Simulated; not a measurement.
{"formula": "NiWO4", "space_group": "P2_1/c", "property": "band gap", "method": {"name": "HSE06, without phonons or spin–orbit coupling, but for the values that name the coupling", "program": "dft", "known_error": "In our tests on 44 magnetic insulators of 3d metals, HSE06 missed the measured gap, mostly an edge of absorption, by 0.7 eV on average, and was usually too wide."}, "notes": ["Whether the gap is direct is judged in the zone of the magnetic cell, which is twice as large as the crystal's primitive cell and folds its bands.", "That is with the moments along c, and is only an estimate, since a magnet's band edges may be other states in the two methods.", "The remaining notes are on the crystal's structure and ground state.", "r²SCAN+U can choose the wrong magnetic order, or give one to a crystal that really has none."], "caution": "The crystal's structure or ground state is in some doubt; see the notes after the results.", "structure": {"cell": {"a": 5.531, "b": 4.684, "c": 5.539, "beta": 114.06}, "sites": [["Ni", "2a", 0, 0, 0], ["W", "2d", 0.5, 0, 0.5], ["O", "4e", 0.1769, 0.1879, 0.3755], ["O", "4e", 0.3634, 0.7121, 0.6727]], "relaxed_in": "r²SCAN+U (U = 2.4 eV on Ni and 3 eV on W)", "starting_structure": "a calculated one from the Alexandria database"}, "values": {"band_gap_eV": 1.82, "gap_type": "indirect, but nearly direct", "least_direct_gap_eV": 1.85, "band_gap_with_spin_orbit_eV": 1.8, "sizes_of_the_largest_moments_within_atomic_spheres_μB": {"Ni": 1.71}}, "measured": ["Measured on NiWO4 (wolframite, P2/c): band gap 2.97 eV.", "Measured on NiWO4 (monoclinic wolframite, P2/c): band gap 3.0 eV (powder, 300 K, optical absorption).", "Measured on NiWO4 (P2/c): optical gap 3.0 eV (from a Tauc plot that assumes an indirect gap, at room temperature, by optical absorption, on a platelet of compacted powder).", "Measured on NiWO4 (P2/c): ordered moment 2.25 μB (single crystal, for Ni, single-crystal neutron diffraction).", "Measured on NiWO4 (P2/c): ordered moment 2.25 μB (for Ni, by neutron diffraction, on a single crystal).", "Measured on NiWO4 (P2/c): smallest direct gap 3.0 eV (nanostructure, UV-Vis-NIR absorbance)."], "ground_state": {"method": "r²SCAN+U", "program": "dft", "energy_above_hull_meV_per_atom": 88, "band_gap_eV": 1.31, "band_gap_with_spin_orbit_eV": 1.29, "magnetic_order": "antiferromagnetic"}, "notes_on_the_results": {"notes": ["The gap with spin–orbit coupling is HSE06's, less the 0.02 eV that the coupling takes from the gap in r²SCAN+U on this structure.", "The remaining notes are on the crystal's structure and ground state.", "The crystal lies 88 meV per atom above another structure of this formula, a measured one (COD 8103678) in space group P2/c."]}, "run_times": {"this_property": ["HSE06 single point with band energies (24 atoms, 24 k-points, bands at 4 k-points, spin-polarised): 61 s on 16 vCPUs (AMD EPYC)."]}}